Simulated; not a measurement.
{"formula": "CaAl2Sb2O7", "space_group": "R32", "property": "spin–orbit splittings at the band edges", "method": {"name": "r²SCAN with spin–orbit coupling", "program": "dft", "known_error": "In our tests on 11 semiconductors with no atom heavier than tellurium, r²SCAN's split-off energies were typically 5% under the measured ones (in Carrier and Wei, arXiv:cond-mat/0403409), while its gaps are usually too narrow, and its spin splittings have had only one test against measurement (Sakano et al., arXiv:1205.3005)."}, "notes": ["The bands, and so the gap, were made self-consistent with spin–orbit coupling, with no atom moved.", "Coordinates of k are in the reciprocal axes of the conventional cell.", "The remaining notes are on the crystal's structure and ground state.", "The gap in r²SCAN is typically 20 to 30% too narrow, by our tests."], "values": {"r²SCAN_gap_without_the_coupling_eV": 3.67, "r²SCAN_gap_with_the_coupling_eV": 3.65, "valence_top_at": "Γ", "conduction_bottom_at": "near k = (0.33, 0.34, 0.22)", "valence_spin_splitting_meV": 0, "valence_spin_splitting_coefficient_α_eV_Å": "under 0.05", "conduction_spin_splitting_meV": 6}, "structure": {"cell": {"a": 5.271, "c": 22.7}, "sites": [["Ca", "3a", 0, 0, 0], ["Al", "6c", 0, 0, 0.4239], ["Sb", "6c", 0, 0, 0.2221], ["O", "3b", 0, 0, 0.5], ["O", "18f", -0.0004, 0.6311, 0.0654]], "relaxed_in": "r²SCAN", "starting_structure": "a calculated one, made by putting other elements into a structure from the Materials Project or the Crystallography Open Database and relaxing it with the learned potential PET-OMat"}, "ground_state": {"method": "r²SCAN", "program": "dft", "energy_above_hull_meV_per_atom": 54, "magnetic_order": "none"}, "notes_on_the_results": {"notes": ["Without the coupling, neither edge is a threefold level that lies clear of the other bands, so no split-off energy is given.", "Spins at the valence edge: the band's two branches lie within 1 meV of each other. Near Γ they have no splitting that is linear in k, or one with a coefficient under 0.05 eV Å.", "Spins at the conduction edge: the band's two branches lie 5.8 meV apart. The edge is a valley away from the k-points at which time reversal makes them meet, so it has no linear coefficient."]}, "run_times": {"this_property": ["r²SCAN+SOC single point with band energies (12 atoms, 49 k-points, with a search for the band edges over many further k-points): 26 s on 16 vCPUs (AMD EPYC)."]}}